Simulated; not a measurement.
{"formula": "BaSe2", "space_group": "C2/c", "property": "point defect", "of": {"defect": "Se vacancy"}, "method": {"name": "DD-RSH-CAM supercell at one k-point, with the atoms held where r²SCAN+rVV10 left them after a search in PBEsol, and corrected for its size", "program": "VASP 6.6.1, with our DFT code for the band gap and the permittivities, and pydefect 0.10.1 for the correction", "known_error": "Seven anion vacancies' levels were 0.2 eV from measured ones on average."}, "notes": ["Charges from +2 to −2 were calculated, in a supercell of 48 atoms whose images lie 9.9 Å apart. There, at one mean-value k-point, away from Γ, VASP relaxed eight defect structures with PBEsol, and then, with r²SCAN+rVV10, the best at each charge that the defect held. A relaxation stops, often at its first step in the second functional, once it is predicted to gain under 4 meV more in the first or 8 meV in the second, and that gain is counted. One that runs out of steps may have up to 50 meV left. The size correction (after Kumagai and Oba) uses a static permittivity of 8.4 to 13.5 by axis."], "caution": "Some of these results are doubtful; see the notes after them.", "structure": {"cell": {"a": 9.775, "b": 4.915, "c": 9.314, "beta": 117.87}, "sites": [["Ba", "4e", 0, 0.1279, 0.25], ["Se", "8f", 0.1567, 0.3711, 0.0271]], "relaxed_in": "r²SCAN+rVV10", "starting_structure": "a measured one from the Crystallography Open Database"}, "values": {"host_band_gap_eV": 2.0, "stable_charges": null, "transition_levels": [{"charges": "0/-2", "above_valence_band_eV": 1.65, "below_conduction_band_eV": 0.34}]}, "ground_state": {"method": "r²SCAN+rVV10", "program": "our DFT code", "energy_above_hull_meV_per_atom": 11, "magnetic_order": "none"}, "notes_on_the_results": {"notes": ["VASP then ran DD-RSH-CAM on three of the defect's structures and on the perfect cell, with the atoms held. Those are the states that were stable in r²SCAN or might become so, and the hybrid hasn't tested any other charge. The valence-band top is the perfect cell's highest level, moved by r²SCAN's step from its k-point to the true top, and the gap of 2.0 eV is DD-RSH-CAM's by our DFT code. DD-RSH-CAM's share of exact exchange falls from 100% at short range to 15% at long range, which is the inverse of the crystal's electronic permittivity, and is half way between at 0.4 Å.", "The study in r²SCAN has these doubts. A separate search, for the crystal's doping limits, found this defect lower, with a formation energy at the valence-band top of 5.95 eV at a charge of −4. So which charges are stable isn't settled, nor is any level or energy that this undercuts. The hybrid ran only on its structures, so a level beside a charge of −4 isn't settled here either.", "As the Fermi level rises through the gap, the defect's charge seems to go from 0 to −2. (0/−2) lies 1.65 eV above the valence-band top and 0.34 eV below the conduction-band bottom. It takes more than one electron at once (negative U), and there the charge −1 lies 0.23 eV higher. No positive state was found to be stable in the gap.", "Counting from the valence-band top, the study from r²SCAN+rVV10's energies, in HSE06's gap of 1.6 eV, has (0/−2) at 1.18 eV. That puts (0/−2) 0.46 eV below HSE06's conduction-band bottom.", "At a charge of 0, its nearest Se (at first 2.42 Å away) moves about 0.65 Å inwards. At a charge of −2, its nearest Se (at first 2.42 Å away) moves about 0.35 Å inwards.", "At a charge of −2, DD-RSH-CAM leaves a force of 0.8 eV/Å, net of any in the perfect cell, on an atom, so that state might gain up to some tenths of an eV by relaxing.", "The remaining notes are on the crystal's structure and ground state.", "At its size, the gap in r²SCAN+rVV10 is typically 20 to 40% too narrow, by our tests, and can be under half the real one."]}, "run_times": {"this_property": ["Our DFT code, r²SCAN DFPT permittivity and Born charges with their ground state (6 atoms, 120 k-points, 800-point k-mesh for the density and further k-points of its own for the field's response): 1.8 min on 16 vCPUs (AMD EPYC).", "Our DFT code, RPA@r²SCAN dielectric matrix at one q-point with its ground state (6 atoms, 3 k-points, 825 empty bands, 150 eV screening cutoff): 14 s on 16 vCPUs (AMD EPYC).", "Our DFT code, DD-RSH-CAM single point (6 atoms, 81 k-points): 60 s on 16 vCPUs (AMD EPYC).", "Our DFT code, DD-RSH-CAM's screened stand-in single point with band energies (6 atoms, 81 k-points, bands at 7 k-points): 2.0 min on 16 vCPUs (AMD EPYC).", "Our DFT code, r²SCAN single point, 2 runs (6 atoms): 7 s (60 k-points) and 14 s (240 k-points) on 4 vCPUs (AMD EPYC).", "Our DFT code, r²SCAN single point with band energies, 5 runs (6 atoms): from 6 s (60 k-points, bands at 15 k-points) to 15 s (60 k-points, bands at 103 k-points) on 4 vCPUs (AMD EPYC), summing to 53 s.", "Our DFT code, HSE06 single point with band energies (6 atoms, 81 k-points, bands at 7 k-points): 2.0 min on 16 vCPUs (AMD EPYC).", "Our DFT code, r²SCAN DFPT Γ-point phonons, permittivity and Born charges with their ground state (6 atoms, 120 k-points, 800-point k-mesh for the density and further k-points of its own for the field's response): 2.3 min on 16 vCPUs (AMD EPYC).", "pydefect, finite-size charge corrections, 11 runs: 2 to 3 s each on 4 vCPUs (AMD EPYC), summing to 23 s.", "Its runs, timed or not, include those on the perfect crystal, and the semilocal search for the defect's structures."]}}